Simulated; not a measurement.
{"formula": "Sr2CuGe", "space_group": "P2_1/m", "property": "magnetic moments under pressure", "method": {"name": "r²SCAN, from cells of slightly less and more volume with the shape and atoms relaxed, at 0 K", "program": "dft", "known_error": "In our tests of r²SCAN on three strongly magnetic metals, the net moment's fall with pressure was within 12% of the measured one in two of them, but three times too small in YFe₂, and in 29 crystals whose d ln m/d ln V was 1 or more, another meta-GGA found no magnetic order in half, and typically differed by a factor of two in the rest."}, "caution": "The crystal's structure or ground state is in some doubt; see the notes after the results.", "structure": {"cell": {"a": 6.279, "b": 4.433, "c": 8.921, "beta": 109.81}, "sites": [["Sr", "2e", 0.2064, 0.25, 0.4199], ["Sr", "2e", 0.7098, 0.25, 0.9407], ["Cu", "2e", 0.2003, 0.25, 0.7637], ["Ge", "2e", 0.6574, 0.25, 0.286]], "relaxed_in": "r²SCAN", "starting_structure": "a calculated one from the Alexandria database"}, "values": {"log_moment_slope_with_log_volume": 4.95, "hydrostatic_bulk_modulus_GPa": 26.3}, "ground_state": {"method": "r²SCAN", "program": "dft", "energy_above_hull_meV_per_atom": 95, "magnetic_order": "ferromagnetic", "kind_of_order_is_decided_in_this_method": false}, "notes_on_the_results": {"notes": ["With 2% less and more volume (steps of 0.02 in ln V), and the shape and atoms relaxed, in the same magnetic order, the pressure changes by +0.55 and −0.50 GPa, which is a bulk modulus of 26.3 GPa. Each 1% of volume changes a by 0.65%, b by 0.10% and c by 0.42%, and the angles too.", "The integral of the spin density's size, which is 0.09 μB per atom, changes by −11.34% when squeezed and by +8.47% when stretched, so d ln m/d ln V is 4.95. The net moment changes by −0.039 and +0.029 μB per formula unit.", "The remaining notes are on the crystal's structure and ground state.", "The magnetic order is undecided, since no order with opposed spins was tried. DFT often gives a metal weak moments that the real one lacks, so this one's may not be real."]}, "run_times": {"this_property": ["r²SCAN relaxation in a fixed cell, 9 runs (8 atoms, 378 k-points, spin-polarised): from 24 s (2 steps) to 88 s (4 steps) on 16 vCPUs, summing to 9.3 min."]}}